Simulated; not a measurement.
{"material": "amorphous SiO₂/largely crystalline HfO₂ with an oxide layer of 50% Ca and 50% La", "family": "dipole layers between amorphous silica and largely crystalline hafnia", "design": {"dopant": "Ca", "codopant": "La", "share": 50}, "added_cations_1e14_per_cm2": {"Ca": 3.63, "La": 3.63}, "method": "Learned potentials made this structure. NEP89 quenched the two films, and PET-MAD relaxed them, and then, with every mass set to 25 u, melted the middle of the stack at 5000 K, held it at 3200 K for 4.5 ps, cooled it to 1400 K in 9 ps and then to 100 K, and relaxed it. r²SCAN at 500 eV (PAW, Γ point, dipole correction) then relaxed it for up to 12 steps, towards 0.12 eV/Å. Atoms tagged 0 stayed where the potentials put them, and those tagged 2 moved as one body. The undoped stacks' and crystalline oxides' values were calculated beforehand in the DFT code, with the same PAW files. A threshold shift is the vacuum step of a blank, which is the same stack with a layer of HfO₂, less this stack's.", "check_against_measurements": "This method missed its check: for six elements, differences between mean shifts were 0.32 V off, where 0.25 was allowed and predicting no change gives 0.44. That supports a large change's direction, and not its size. The other quantities are unchecked. No measured shift was compared for Ca.", "limits": "There is no silicon channel, gate metal or fixed charge, and the layer was put at the interface by hand. The potentials have no explicit long-range electrostatics. PET-MAD's energies favour large dipoles more than r²SCAN's do, so it probably exaggerates differences between layers. The slab's free faces can set its gap. The melt's height is fixed by an assumed volume for each oxide, which the added thickness mostly repeats.", "note": "This is one small glass. Its step scatters from glass to glass by 0.6 to 1.2 V, depending on the layer, so only the mean of many is a prediction. A state's shares are as the DFT code divides it among the atoms, and another division would give other shares.", "zero_of_the_shifts": "The blank only adds HfO₂ to HfO₂, which should shift nothing, yet its vacuum step lies 0.26 ± 0.05 V from that of the stack with no layer, for an unknown cause. So the zero of these shifts is unsure by about that much, and those from the blank were mostly more negative than the measured ones.", "threshold_shift_of_all_cells_V": {"mean": -0.722, "standard_error": 0.076, "cells": 127, "mean_from_the_stack_with_no_layer": -0.454}, "r2SCAN": {"vacuum_step_hafnia_less_silica_eV": -1.185, "slab_gap_eV": 4.195, "highest_filled_state_shares": {"O": 0.95, "Si": 0.02, "Hf": 0.01, "La": 0.01, "Ca": 0.01}, "lowest_empty_state_shares": {"O": 0.4, "Si": 0.0, "Hf": 0.6, "La": 0.01, "Ca": 0.0}, "threshold_shift_V": -0.091, "largest_force_left_eV_per_angstrom": 0.069, "dopants": {"Ca": {"effective_coordination_number": 4.3, "oxygen_bond_angstrom": 2.291, "share_of_its_oxygens_on_Si": 0.65, "share_of_its_oxygens_on_Hf": 0.47}, "La": {"effective_coordination_number": 5.73, "oxygen_bond_angstrom": 2.437, "share_of_its_oxygens_on_Si": 0.48, "share_of_its_oxygens_on_Hf": 0.71}}, "Si_O_Si_bridges": 39, "oxygens_on_one_Si": 18, "O_O_bonds": 0}, "structure_from_the_learned_potentials": {"cell_angstrom": [10.5, 10.5, 29.0], "elements": "O O O O O O Si O Si Si Si O O O O O Si Si Si O O O O O O Si Si Si O O O Si O O O O Si O O O O Si O O O O Si Si O O Si Si O O Si O O O O O Si Si Si Si O O O Si O O O Si O O Hf O O Hf Hf Hf O O O Hf O O O O Hf O O O Hf O O Hf O O O O Hf O Hf O O Hf O O O O O O Hf Hf Hf O Hf Hf O O O Hf Hf O Hf O O O Hf O Hf O O O O O O O O Hf Hf O O Hf La O La O Ca O Ca O O O Ca O O O Ca La O La", "tags": "010001100100101110101101100111011110100001101111011100001100000110101010222211121121122122122121222111221222211122111111122211121211212121222211111111111111111111", "positions_angstrom": [[2.609, 7.785, 8.19], [6.063, 3.593, 14.605], [5.663, 5.964, 8.407], [4.306, 8.141, 6.241], [8.296, 1.01, 6.078], [9.395, 0.232, 10.666], [8.425, 5.398, 10.692], [8.242, 5.737, 7.402], [5.286, 4.387, 8.34], [1.764, 5.934, 11.05], [10.488, 8.053, 6.355], [6.395, 3.799, 7.331], [3.367, 3.1, 14.339], [2.153, 3.563, 5.621], [5.408, 3.625, 9.744], [1.154, 9.843, 9.555], [2.608, 3.655, 15.729], [8.825, 5.439, 5.915], [1.26, 8.216, 9.025], [3.838, 4.085, 7.678], [4.653, 0.916, 10.217], [1.134, 4.418, 15.414], [0.274, 1.742, 5.911], [9.5, 4.398, 9.904], [3.583, 7.45, 16.885], [6.728, 1.001, 6.408], [0.624, 3.317, 6.156], [2.291, 8.317, 16.556], [7.824, 6.568, 9.694], [7.211, 4.457, 11.358], [6.477, 1.127, 8.036], [5.665, 0.271, 9.194], [3.311, 6.313, 11.37], [6.932, 10.051, 9.979], [8.841, 6.244, 11.975], [6.797, 8.0, 7.426], [0.417, 3.733, 9.351], [1.538, 8.068, 5.838], [9.853, 0.628, 8.106], [2.889, 5.972, 6.166], [6.051, 10.086, 5.984], [3.891, 7.206, 12.656], [0.592, 2.126, 9.826], [4.785, 4.361, 5.262], [2.463, 9.339, 15.276], [1.579, 4.679, 10.004], [4.888, 2.764, 13.863], [0.012, 0.609, 9.552], [9.567, 6.902, 5.617], [1.114, 7.325, 10.368], [7.779, 0.405, 11.066], [1.129, 9.685, 14.298], [9.976, 4.324, 5.586], [4.895, 9.647, 8.306], [7.15, 6.618, 8.219], [6.222, 2.207, 5.424], [0.395, 8.234, 13.855], [3.947, 8.795, 12.343], [7.487, 4.775, 5.152], [0.604, 3.731, 7.71], [3.409, 4.463, 6.144], [5.507, 8.925, 6.988], [6.265, 3.812, 5.71], [6.202, 3.171, 11.066], [5.418, 6.856, 13.044], [0.049, 7.833, 8.007], [0.99, 5.623, 12.419], [2.859, 7.511, 6.606], [0.018, 10.216, 15.396], [9.984, 9.557, 6.006], [7.275, 1.952, 10.99], [9.77, 0.587, 6.499], [9.023, 3.532, 21.834], [2.03, 8.783, 21.84], [7.274, 10.196, 22.319], [3.774, 1.137, 23.848], [0.454, 7.59, 19.861], [3.955, 5.829, 18.096], [2.058, 3.544, 19.746], [5.525, 2.284, 23.422], [2.206, 2.308, 16.59], [3.912, 4.682, 20.222], [3.779, 8.828, 23.799], [1.074, 6.289, 14.278], [9.593, 5.909, 14.763], [2.027, 6.061, 22.031], [7.276, 6.387, 23.843], [9.246, 4.499, 18.03], [7.275, 4.946, 22.317], [2.026, 3.533, 21.836], [0.299, 10.068, 20.183], [5.529, 3.53, 21.835], [3.775, 10.196, 22.322], [3.755, 2.287, 19.228], [9.025, 8.781, 21.837], [7.338, 0.512, 18.338], [0.277, 6.387, 23.845], [5.524, 0.809, 22.033], [7.276, 1.138, 23.843], [5.595, 4.527, 18.179], [9.135, 3.201, 19.64], [2.141, 4.961, 18.403], [9.025, 2.284, 23.419], [3.777, 3.579, 23.793], [7.492, 0.033, 16.112], [2.028, 7.532, 23.423], [2.026, 0.811, 22.032], [0.275, 1.139, 23.846], [3.778, 6.385, 23.844], [3.735, 9.98, 20.199], [5.56, 9.908, 18.172], [0.214, 4.6, 20.257], [0.276, 10.198, 22.322], [3.776, 4.946, 22.317], [9.41, 4.389, 15.987], [8.696, 2.823, 15.15], [5.282, 8.649, 19.684], [5.497, 3.272, 19.711], [5.876, 7.031, 18.636], [0.522, 2.292, 19.319], [8.689, 7.224, 18.434], [5.526, 7.533, 23.419], [2.026, 2.284, 23.421], [0.275, 8.829, 23.797], [6.97, 1.851, 15.538], [2.938, 6.824, 13.924], [7.135, 2.008, 19.817], [9.026, 0.808, 22.031], [2.027, 8.82, 19.796], [5.524, 8.781, 21.834], [7.333, 5.696, 18.258], [7.431, 4.648, 20.072], [5.526, 6.058, 22.029], [2.032, 9.452, 17.791], [7.273, 8.83, 23.793], [7.293, 9.634, 20.087], [7.276, 3.58, 23.795], [6.027, 1.912, 17.294], [0.273, 3.58, 23.792], [0.276, 4.948, 22.318], [9.026, 7.533, 23.422], [9.027, 6.06, 22.031], [3.506, 7.466, 19.531], [9.255, 8.705, 19.746], [0.241, 0.922, 17.417], [9.061, 9.827, 18.09], [3.933, 0.86, 17.395], [5.108, 2.999, 12.261], [9.186, 8.433, 12.339], [7.631, 5.425, 16.285], [0.297, 6.073, 18.426], [5.345, 1.223, 14.343], [1.479, 0.058, 13.04], [7.672, 10.202, 12.487], [5.921, 9.286, 13.556], [0.968, 7.362, 16.392], [7.722, 8.0, 14.188], [3.634, 4.676, 16.399], [2.962, 0.0, 11.377], [8.956, 8.438, 15.949], [8.797, 1.959, 17.952], [7.19, 5.721, 13.761]]}, "structure_after_r2SCAN": {"cell_angstrom": [10.5, 10.5, 29.0], "elements": "O O O O O O Si O Si Si Si O O O O O Si Si Si O O O O O O Si Si Si O O O Si O O O O Si O O O O Si O O O O Si Si O O Si Si O O Si O O O O O Si Si Si Si O O O Si O O O Si O O Hf O O Hf Hf Hf O O O Hf O O O O Hf O O O Hf O O Hf O O O O Hf O Hf O O Hf O O O O O O Hf Hf Hf O Hf Hf O O O Hf Hf O Hf O O O Hf O Hf O O O O O O O O Hf Hf O O Hf La O La O Ca O Ca O O O Ca O O O Ca La O La", "tags": "010001100100101110101101100111011110100001101111011100001100000110101010222211121121122122122121222111221222211122111111122211121211212121222211111111111111111111", "positions_angstrom": [[2.609, 7.785, 8.19], [6.527, 3.566, 14.432], [5.663, 5.964, 8.407], [4.306, 8.141, 6.241], [8.296, 1.01, 6.078], [9.512, 0.16, 10.638], [8.536, 5.431, 10.64], [8.242, 5.737, 7.402], [5.286, 4.387, 8.34], [1.959, 5.94, 10.954], [10.488, 8.053, 6.355], [6.395, 3.799, 7.331], [3.778, 3.153, 14.261], [2.153, 3.563, 5.621], [5.485, 3.649, 9.751], [1.219, 9.848, 9.48], [3.178, 3.791, 15.672], [8.825, 5.439, 5.915], [1.272, 8.215, 9.009], [3.838, 4.085, 7.678], [4.785, 0.959, 10.2], [1.683, 4.522, 15.404], [0.274, 1.742, 5.911], [9.598, 4.434, 9.859], [4.372, 7.574, 16.554], [6.728, 1.001, 6.408], [0.624, 3.317, 6.156], [3.021, 8.385, 16.285], [7.858, 6.58, 9.675], [7.372, 4.456, 11.319], [6.477, 1.127, 8.036], [5.738, 0.241, 9.186], [3.534, 6.318, 11.121], [7.019, 10.025, 9.947], [9.052, 6.281, 11.887], [6.797, 8.0, 7.426], [0.496, 3.744, 9.339], [1.538, 8.068, 5.838], [9.853, 0.628, 8.106], [2.889, 5.972, 6.166], [6.051, 10.086, 5.984], [4.262, 7.169, 12.365], [0.651, 2.133, 9.801], [4.785, 4.361, 5.262], [3.028, 9.387, 14.975], [1.691, 4.685, 9.93], [5.28, 2.719, 13.838], [0.087, 0.617, 9.517], [9.567, 6.902, 5.617], [1.203, 7.332, 10.36], [7.896, 0.406, 10.995], [1.595, 9.728, 14.137], [9.976, 4.324, 5.586], [4.895, 9.647, 8.306], [7.15, 6.618, 8.219], [6.222, 2.207, 5.424], [0.793, 8.294, 13.753], [4.286, 8.761, 12.086], [7.487, 4.775, 5.152], [0.604, 3.731, 7.71], [3.409, 4.463, 6.144], [5.507, 8.925, 6.988], [6.265, 3.812, 5.71], [6.394, 3.158, 10.987], [5.802, 6.812, 12.716], [0.049, 7.833, 8.007], [1.298, 5.628, 12.372], [2.859, 7.511, 6.606], [0.604, 10.289, 15.309], [9.984, 9.557, 6.006], [7.491, 1.969, 10.786], [9.77, 0.587, 6.499], [9.856, 3.521, 21.614], [2.863, 8.772, 21.621], [8.106, 10.185, 22.099], [4.606, 1.126, 23.628], [1.268, 7.606, 19.573], [4.742, 5.952, 17.822], [2.878, 3.594, 19.519], [6.358, 2.273, 23.202], [2.89, 2.492, 16.638], [4.72, 4.672, 20.039], [4.611, 8.817, 23.579], [1.55, 6.367, 14.19], [10.091, 5.981, 14.668], [2.859, 6.05, 21.811], [8.109, 6.376, 23.623], [9.956, 4.551, 17.836], [8.107, 4.935, 22.098], [2.858, 3.522, 21.617], [1.121, 10.079, 19.933], [6.361, 3.519, 21.615], [4.607, 10.185, 22.103], [4.548, 2.308, 19.023], [9.857, 8.77, 21.617], [8.128, 0.599, 18.172], [1.109, 6.376, 23.626], [6.356, 0.798, 21.814], [8.108, 1.127, 23.624], [6.325, 4.621, 17.995], [9.946, 3.245, 19.446], [2.97, 5.078, 18.246], [9.857, 2.273, 23.199], [4.609, 3.568, 23.573], [8.153, 0.135, 15.979], [2.86, 7.521, 23.203], [2.858, 0.8, 21.813], [1.107, 1.128, 23.626], [4.61, 6.374, 23.624], [4.537, 9.988, 19.991], [6.341, 10.013, 17.995], [1.026, 4.652, 20.027], [1.108, 10.187, 22.102], [4.608, 4.935, 22.098], [9.973, 4.385, 15.802], [9.202, 2.901, 14.87], [6.1, 8.716, 19.47], [6.281, 3.301, 19.479], [6.667, 7.142, 18.355], [1.301, 2.326, 19.209], [9.454, 7.268, 18.206], [6.359, 7.522, 23.199], [2.858, 2.273, 23.201], [1.107, 8.818, 23.577], [7.552, 1.902, 15.364], [3.387, 6.821, 13.697], [7.967, 2.06, 19.65], [9.858, 0.797, 21.811], [2.841, 8.825, 19.567], [6.356, 8.77, 21.615], [8.083, 5.739, 18.104], [8.204, 4.689, 19.888], [6.359, 6.047, 21.809], [2.854, 9.501, 17.551], [8.105, 8.818, 23.574], [8.099, 9.665, 19.89], [8.108, 3.569, 23.576], [6.803, 2.06, 17.204], [1.105, 3.569, 23.573], [1.108, 4.937, 22.099], [9.858, 7.522, 23.202], [9.859, 6.049, 21.812], [4.322, 7.505, 19.267], [10.066, 8.716, 19.524], [1.06, 0.906, 17.36], [9.808, 9.872, 17.904], [4.712, 0.924, 17.154], [5.414, 2.809, 12.227], [9.447, 8.477, 12.275], [8.198, 5.372, 16.151], [1.065, 6.079, 18.128], [5.676, 1.235, 14.53], [1.81, 0.097, 12.852], [7.799, 10.286, 12.454], [6.145, 9.19, 13.457], [1.702, 7.42, 16.21], [8.066, 8.044, 14.126], [4.301, 4.829, 16.144], [3.149, -0.112, 11.156], [9.481, 8.535, 15.8], [9.619, 2.02, 17.744], [7.548, 5.759, 13.74]]}, "run_times": ["melt and quench of 2 cells with the learned potential PET-MAD, 64 runs (162 atoms): 2,109 to 5,651 s each on 4 vCPUs (AMD EPYC, Intel Xeon).", "r²SCAN relaxation, 128 runs (162 atoms): 99 to 1,797 s each on 16 vCPUs (AMD EPYC, Intel Xeon).", "HSE06 single point, 4 runs (162 atoms): 420 to 709 s each on 16 vCPUs (AMD EPYC)."]}